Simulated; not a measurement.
{"formula": "Ag2HgGeTeS3", "space_group": "Cm", "property": "point defect", "of": {"defect": "S vacancy", "site": ["S", "4b", 0.3535, 0.2756, 0.2332]}, "method": {"name": "DD-RSH-CAM supercell at one k-point, with the atoms held where r²SCAN+rVV10 left them after a search in PBEsol, and corrected for its size", "program": "VASP 6.6.1, with our DFT code for the band gap and the permittivities, and pydefect 0.10.1 for the correction", "known_error": "Seven anion vacancies' levels were 0.2 eV from measured ones on average."}, "notes": ["Those differ slightly, which adds to the error of any difference between the runs, and can by itself fail a check.", "VASP then ran DD-RSH-CAM on four of the defect's structures and on the perfect cell, with the atoms held. Those are the states that were stable in r²SCAN or might become so, and the hybrid hasn't tested any other charge. The valence-band top is the perfect cell's highest level, moved by r²SCAN's step from its k-point to the true top, and the gap of 1.0 eV is DD-RSH-CAM's by our DFT code. These values leave out spin–orbit coupling, which hardly changes the ground state's gap. DD-RSH-CAM's share of exact exchange falls from 100% at short range to 11% at long range, which is the inverse of the crystal's electronic permittivity, and is half way between at 0.4 Å.", "Only the nearest neighbours are listed, so longer bonds may be left out.", "The remaining notes are on the crystal's structure and ground state.", "r²SCAN+rVV10 puts Cu's and Ag's filled d levels too high, so such a compound's gap is typically 0.6 to 1.1 eV too narrow, and can close."], "caution": "Some of these results are doubtful; see the notes after them.", "structure": {"cell": {"a": 8.299, "b": 7.956, "c": 7.139, "beta": 124.1}, "sites": [["Ag", "4b", 0, 0.1998, 0], ["Hg", "2a", 0.4423, 0, 0.477], ["Ge", "2a", 0.9406, 0, 0.4612], ["Te", "2a", 0.3139, 0, 0.7557], ["S", "2a", 0.8216, 0, 0.6726], ["S", "4b", 0.3535, 0.2756, 0.2332]], "relaxed_in": "r²SCAN+rVV10", "starting_structure": "a calculated one from the Open Quantum Materials Database"}, "values": {"host_band_gap_eV": 0.97, "stable_charges": [2, 0], "further_charges_may_be_stable": true, "transition_levels": [{"charges": "+2/0", "above_valence_band_eV": 0.32, "below_conduction_band_eV": 0.65}]}, "ground_state": {"method": "r²SCAN+rVV10", "program": "our DFT code", "energy_above_hull_meV_per_atom": 41, "magnetic_order": "none"}, "notes_on_the_results": {"notes": ["Charges from +2 to 0 were calculated, in a supercell of 48 atoms whose images lie 10.8 Å apart. There, at one mean-value k-point, away from Γ, VASP relaxed eight defect structures with PBEsol, and then, with r²SCAN+rVV10, the best at each charge that the defect held. A relaxation stops, often at its first step in the second functional, once it is predicted to gain under 4 meV more in the first or 8 meV in the second, and that gain is counted. One that runs out of steps may have up to 50 meV left. The size correction (after Kumagai and Oba) uses a static permittivity taken as 10.9 to 16.6 by axis. In our DFT code's perturbation theory with r²SCAN a polar vibration is too near zero in frequency to fix the permittivity, and that vibration is taken as real and very soft. That functional gives this crystal a direct gap of only 0.34 eV, so the permittivity is a rough one, from a coarse k-mesh that avoids the points of high symmetry. Of two sites it is on the one that is lowest at a charge of +2, by 0.25 eV in PBEsol. Its other charges were started only there, and on another site its levels may differ.", "As the Fermi level rises through the gap, the defect's charge goes from +2 to 0. (+2/0) lies 0.32 eV above the valence-band top and 0.65 eV below the conduction-band bottom. It takes more than one electron at once (negative U), and there the charge +1 lies 0.34 eV higher. No negative state was found to be stable in the gap.", "Counting from the valence-band top, the study from r²SCAN+rVV10's energies, in HSE06's gap of 0.8 eV, has (+2/0) at 0.17 eV. That puts (+2/0) 0.63 eV below HSE06's conduction-band bottom.", "At a charge of +2, one Ge atom nearby moves 1.0 Å away from the site, and then has 2 S at 2.19 Å and 1 Te at 2.54 Å. At a charge of 0, its nearest Ge (at first 2.25 Å away) moves about 0.5 Å inwards, its 2 nearest Ag (at first 2.50 to 2.56 Å away) move by 0.4 to 0.9 Å outwards, and its nearest Hg (at first 2.63 Å away) moves about 0.65 Å outwards.", "No run was made at a negative charge, since the search stops where PBEsol shows no level of the defect's own for more electrons, so such a state isn't ruled out."]}, "run_times": {"this_property": ["Our DFT code, r²SCAN DFPT permittivity and Born charges with their ground state (8 atoms, 200 k-points, further k-points of its own for the field's response): 1.9 min on 16 vCPUs (AMD EPYC).", "Our DFT code, RPA@r²SCAN dielectric matrix at one q-point with its ground state (8 atoms, 4 k-points, 814 empty bands, 150 eV screening cutoff): 31 s on 16 vCPUs (AMD EPYC).", "Our DFT code, DD-RSH-CAM single point, 2 runs (8 atoms, 75 k-points): 76 s to 1.7 min each on 16 vCPUs.", "Our DFT code, DD-RSH-CAM's screened stand-in single point with band energies (8 atoms, 75 k-points, bands at 4 k-points): 85 s on 16 vCPUs (AMD EPYC).", "Our DFT code, r²SCAN single point, 2 runs (8 atoms): 12 s (60 k-points) and 14 s (200 k-points) on 4 vCPUs.", "Our DFT code, r²SCAN single point with band energies (8 atoms, 128 k-points, bands at 173 k-points): 14 s on 16 vCPUs (AMD EPYC).", "Our DFT code, r²SCAN single point with band energies (8 atoms, 128 k-points, bands at 31 k-points): 16 s on 4 vCPUs (Intel Xeon 6975P-C).", "Our DFT code, HSE06 single point with band energies, 2 runs (8 atoms, 75 k-points): 67 s (bands at 5 k-points) and 78 s (bands at 4 k-points) on 16 vCPUs (AMD EPYC).", "Our DFT code, HSE06 single point (8 atoms, 75 k-points): 67 s on 16 vCPUs (AMD EPYC).", "Our DFT code, r²SCAN single point with band energies (8 atoms, 100 k-points, bands at 4 k-points): 12 s on 4 vCPUs (Intel Xeon).", "Our DFT code, r²SCAN DFPT permittivity and Born charges with their ground state (8 atoms, 45 k-points): 13 min on 4 vCPUs (Intel Xeon Platinum 8259CL).", "Our DFT code, r²SCAN DFPT Γ-point phonons with their ground state (8 atoms, 45 k-points): 52 min on 4 vCPUs (Intel Xeon).", "pydefect, finite-size charge corrections, 14 runs: 2 to 4 s each on 4 vCPUs, summing to 31 s.", "Its runs, timed or not, include those on the perfect crystal, and the semilocal search for the defect's structures."]}}